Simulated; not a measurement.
{"formula": "Pd2SBr2", "space_group": "I4_1/amd", "property": "refractive index and optical absorption", "method": {"name": "r²SCAN+rVV10 by independent particles, moved to HSE06's gap, without excitons, local fields, phonons or spin–orbit coupling", "program": "dft", "known_error": "In our tests on 54 crystals with direct gaps over 1.2 eV, it missed the refractive index measured below the gap by 3% on average, while Abbe numbers were about a quarter too high, and absorption near the edge was often only half the measured."}, "notes": ["The onsets share the error of HSE06's gap. In our tests on nine compounds of Pd, Pt or Ir without moments, none an oxide, fluoride or chloride, HSE06 missed the measured gap by 0.3 eV on average, either way.", "Coordinates of k are in the reciprocal axes of the conventional cell."], "caution": "The crystal's structure or ground state is in some doubt; see the notes after the results.", "values": {"refractive_index_at_long_wavelengths": 2.46, "electronic_permittivity": 6.07, "refractive_index_at_589_nm": 2.91, "refractive_index_at_589_nm_by_polarisation": {"across c": 2.67, "along c": 3.35}, "birefringence_at_long_wavelengths": 0.349, "birefringence_at_589_nm": 0.685, "abbe_number": null, "onset_of_direct_absorption_at_1_per_μm_eV": 2.35, "onset_above_band_gap_eV": 0.39, "onset_of_direct_absorption_at_10_per_μm_eV": 2.45, "direct_absorption_at_589_nm_per_μm": 0, "efficiency_of_an_ideal_solar_cell_0.5_μm_thick_by_direct_absorption_percent": 12.6}, "structure": {"origin_choice": 2, "cell": {"a": 6.989, "c": 11.717}, "sites": [["Pd", "8c", 0, 0, 0], ["S", "4a", 0, 0.75, 0.125], ["Br", "8e", 0, 0.25, 0.1502]], "relaxed_in": "r²SCAN+rVV10", "starting_structure": "a calculated one, made by putting other elements into a structure from the Materials Project or the Crystallography Open Database and relaxing it with the learned potential PET-OMat"}, "ground_state": {"method": "r²SCAN+rVV10", "program": "dft", "energy_above_hull_meV_per_atom": 62, "magnetic_order": "none"}, "notes_on_the_results": {"notes": ["Every transition is moved up by 1.03 eV, which makes the least direct gap 2.31 eV, as in HSE06. The band gap in HSE06 is 1.96 eV, and without phonons nothing is absorbed between the two.", "The transition across r²SCAN+rVV10's least direct gap, at a point near k = (0.47, 0, 0), is weak: its Kane energy 2|p|²/m is 0.06 eV, as a mean over polarisations (0.00 across c and 0.19 along c). The first transition at that point whose mean Kane energy is 1 eV or more lies 2.84 eV higher.", "Some polarisation reaches 1 per μm at 2.32 eV, and at 2.49 eV all of them do, a spread of 0.17 eV. By axis, it is first reached at 2.49 eV across c and 2.32 eV along c.", "Up to 9 eV, the mean ε₂, smoothed by 0.1 eV, has peaks of 8.3 at 3.0 eV, 5.0 at 4.2 eV, 6.4 at 6.3 eV and 3.9 at 7.5 eV.", "The mean index rises by 0.6095 from 656 to 486 nm, for an Abbe number of 3.1, which doesn't count, since the crystal absorbs at or near those wavelengths.", "Sunlight (AM1.5G) offers 15.4 mA/cm² above the band gap of 1.96 eV, of which a film 500 nm thick on a mirror, with no reflection at its front, absorbs 8.3 by direct transitions. With only the radiative loss of a perfect absorber with that gap, a film's efficiency would be 12.6%. With so indirect a gap a real film also absorbs with a phonon's help, as silicon does, and could be far more efficient.", "The remaining notes are on the crystal's structure and ground state.", "In our tests on compounds of Rh, Ir, Pd, Pt or Au with oxygen or a halogen, so narrow a gap in r²SCAN+rVV10 was typically 45 to 65% narrower than HSE06's, which may itself be too wide."]}, "run_times": {"this_property": ["HSE06 single point with band energies (10 atoms, 75 k-points, bands at 5 k-points): 42 s on 16 vCPUs (Intel Xeon).", "r²SCAN+rVV10 single point with independent-particle optics (10 atoms, 75 k-points, 127 bands, k·p interpolation between the k-points): 2.0 min on 4 vCPUs (Intel Xeon).", "r²SCAN+rVV10 single point with independent-particle optics (10 atoms, 75 k-points, 1 k-point for the optics, 37 empty bands): 51 s on 4 vCPUs (Intel Xeon).", "Together these used 23 vCPU-minutes."]}}